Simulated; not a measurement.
{"formula": "La2AgO", "space_group": "Cmcm", "property": "orbital make-up of the electronic states", "method": {"name": "r²SCAN, with Löwdin's projections of the states", "program": "our DFT code", "known_error": "In our tests on 61 crystals, our DFT code and VASP agreed within 0.05 eV on a centre and 1 point on a share nine times in ten, but another choice of orbitals often changes a share by 10 to 60% of itself, and typically moves a centre by 0.1 eV, or by 0.3 for an early metal's d and 0.7 for a metal's p."}, "notes": ["Our DFT code projects the states on free atoms' orbitals, made orthogonal by Löwdin's method, and our own script averages over energy, so counts and shares are approximate.", "A shell's centre is the mean energy of the middle 80% of its filled states, over all its element's atoms, and its marks are the means around their 10% and 90% points. Its count includes its share of the bonds, so a formally empty shell has one too.", "What a shell has below the lowest energy that is counted, as in the 2s bands of N, O and F, is left out, so its count can be short.", "Energies are from the Fermi level, and states are counted down to −12 eV. A shell may have gaps between its marks, so its centre is a mean and needn't be a level. Weight in a distant band can pull a mark far out, and the centre too.", "Densities of states are of both spins, and are converged to about 5%, except beside narrow peaks and in dips. Those at the Fermi level are averaged over about 0.1 eV, so beside a steep edge they take in its tail.", "The rest of the states lies in shells that aren't named, such as most elements' outer s, or in no orbital, as between the atoms. Most metals' empty p shells aren't projected on, so their neighbours' counts and shares take in part of that weight.", "The d shell of La is wide enough to take in part of the neighbours' states, so its weight in the filled states and at the Fermi level can be too high.", "The f shell of La is empty in the free atom, so its count is mixed in from other states, and its weight in the filled states and at the Fermi level depends much on the projection."], "structure": {"cell": {"a": 3.798, "b": 18.731, "c": 5.09}, "sites": [["La", "4c", 0, 0.1002, 0.25], ["La", "4c", 0, 0.29, 0.25], ["Ag", "4c", 0, 0.461, 0.25], ["O", "4c", 0, 0.6912, 0.25]], "relaxed_in": "r²SCAN", "starting_structure": "a calculated one from the Open Quantum Materials Database"}, "values": {"filled_shells": {"La 5d": {"electrons_per_atom": 1.9, "centre_eV": -2.18, "lower_mark_eV": -5.5, "upper_mark_eV": -0.2}, "La 4f": {"electrons_per_atom": 0.2, "centre_eV": -2.24, "lower_mark_eV": -5.4, "upper_mark_eV": -0.2}, "Ag 4d": {"electrons_per_atom": 9.7, "centre_eV": -5.13, "lower_mark_eV": -5.7, "upper_mark_eV": -4.6}, "O 2p": {"electrons_per_atom": 4.7, "centre_eV": -5.11, "lower_mark_eV": -5.7, "upper_mark_eV": -4.3}}, "states_at_the_fermi_level_per_eV_per_atom": 0.67, "mean_states_per_eV_per_atom_in_ranges_from_the_fermi_level": {"−1.5 to 0 eV": 0.51, "−0.3 to 0 eV": 0.63, "0 to 0.3 eV": 0.65, "0 to 1.5 eV": 0.79}, "shares_at_the_fermi_level_percent": {"La 5d": 66, "La 4f": 9, "O 2p": 3, "Ag 4d": 1, "the rest": 20}, "states_at_the_fermi_level_per_eV_per_atom_of_its_element": {"La 5d": 0.89, "La 4f": 0.13, "Ag 4d": 0.03, "O 2p": 0.073}}, "ground_state": {"method": "r²SCAN", "program": "our DFT code", "energy_above_hull_meV_per_atom": null, "magnetic_order": "antiferromagnetic"}, "notes_on_the_results": {"notes": ["Within 1.5 eV of the Fermi level the density of states, per eV and atom and averaged over about 0.1 eV, is highest (1.27) at the upper end of that range. Within 1.5 eV of the Fermi level it is lowest (0.14) at the lower end of that range.", "The remaining notes are on the crystal's structure and ground state.", "The spin density's absolute value adds up to 0.76 μB per formula unit, and the moments within atomic spheres, without their signs, to 0.11. Before it's relaxed, this state lies 6.0 meV per atom below the one without spin. DFT often gives a metal weak moments that the real one lacks, so this one's may not be real.", "The energy above the hull has no value, since the competing phases weren't searched for spins that no one atom holds, which could lower them too. The crystal's state without spin lies at least 79 meV per atom above the hull, by our list of measured and predicted phases in the same method, and perhaps much more."]}, "run_times": {"this_property": ["Our DFT code, r²SCAN single point with density of states, 2 runs (16 atoms, 140 k-points, 819-point k-mesh for the density of states, spin-polarised): 5.4 to 7.8 min each on 16 vCPUs (Intel Xeon)."]}}